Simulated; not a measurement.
{"formula": "Sc3Sb2O2", "space_group": "C2/m", "property": "plasma frequency and Fermi velocity", "method": {"name": "r²SCAN", "program": "The DFT code and BoltzTraP2 26.3.1", "known_error": "In our tests on 28 metals, its plasma frequencies missed the measured ones by 13% in the median and were mostly too high, most of all in the magnets Fe and FeSn, at 1.7 and 2.6 times the measured."}, "notes": ["BoltzTraP2 interpolated the bands from 1130 irreducible k-points. The sums over the Fermi surface are at 300 K, without spin–orbit coupling. The plasma frequency is Drude's, unscreened. All electrons are taken to have one mean free path λ, which isn't calculated. Correlations that make electrons heavier are left out."], "caution": "Some of these results are doubtful; see the notes after them.", "values": {"plasma_frequency_eV": 3.11, "rms_fermi_velocity_1e5_m_per_s": 7.03, "resistivity_times_mean_free_path_1e-16_ohm_m2": 36.5, "lowest_plasma_frequency_eV": 0.43, "highest_plasma_frequency_eV": 5.33, "resistivity_times_mean_free_path_along_best_axis_1e-16_ohm_m2": 12.5, "resistivity_times_mean_free_path_along_worst_axis_1e-16_ohm_m2": null}, "structure": {"cell": {"a": 11.558, "b": 3.559, "c": 6.947, "beta": 107.51}, "sites": [["Sc", "2a", 0, 0, 0], ["Sc", "4i", 0.3046, 0, 0.2013], ["Sb", "4i", 0.3854, 0, 0.6583], ["O", "4i", 0.1614, 0, 0.9207]], "relaxed_in": "r²SCAN", "starting_structure": "a calculated one from the Alexandria database"}, "ground_state": {"method": "r²SCAN", "program": "dft", "energy_above_hull_meV_per_atom": 98, "magnetic_order": "none"}, "notes_on_the_results": {"notes": ["The plasma frequency is 5.33 eV along b, 0.62 at 13° from the normal to the ab plane and 0.43 at 13° from a, with a root mean square of 3.11. On their own k-mesh, these sums have 0.15 states per eV and atom at the Fermi level.", "The resistivity times λ is 12.5 × 10⁻¹⁶ Ω m² along b, 764 at 19° from the normal to the ab plane and 1700 at 19° from a, with a harmonic mean of 36.5. A product of over 999 isn't given as a value, since it is only rough, and the k-mesh's noise can make it far too low.", "Its free electrons move almost only along one direction. Such a metal often opens a gap by a Peierls distortion, which needs a larger cell or less symmetry than the relaxation allows."]}, "run_times": {"this_property": ["r²SCAN single point with band energies, 5 runs (7 atoms, 392 k-points): from 7 s (bands at 429 k-points) to 10 s (bands at 1,130 k-points) on 16 vCPUs, summing to 39 s.", "BoltzTraP2, band interpolation and Boltzmann transport, 3 runs (7 atoms, 3 bands): from 4 s (152 irreducible k-points) to 6 s (1,130 irreducible k-points) on 4 vCPUs (Intel Xeon), summing to 14 s.", "Together these used 11 vCPU-minutes."]}}